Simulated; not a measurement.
{"formula": "La2Pt4ZnGa3", "space_group": "P-4m2", "property": "plasma frequency and Fermi velocity", "method": {"name": "r²SCAN", "program": "The DFT code and BoltzTraP2 26.3.1", "known_error": "In our tests on 28 metals, its plasma frequencies missed the measured ones by 13% in the median and were mostly too high, most of all in the magnets Fe and FeSn, at 1.7 and 2.6 times the measured."}, "notes": ["BoltzTraP2 interpolated the bands from 693 irreducible k-points. The sums over the Fermi surface are at 300 K, without spin–orbit coupling. The plasma frequency is Drude's, unscreened. All electrons are taken to have one mean free path λ, which isn't calculated. Correlations that make electrons heavier are left out."], "structure": {"cell": {"a": 4.26, "c": 10.694}, "sites": [["La", "2g", 0, 0.5, 0.2538], ["Pt", "1a", 0, 0, 0], ["Pt", "1b", 0.5, 0.5, 0], ["Pt", "2g", 0, 0.5, 0.6358], ["Zn", "1c", 0.5, 0.5, 0.5], ["Ga", "1d", 0, 0, 0.5], ["Ga", "2g", 0, 0.5, 0.8716]], "relaxed_in": "r²SCAN", "starting_structure": "a calculated one from the Alexandria database"}, "values": {"plasma_frequency_eV": 3.91, "rms_fermi_velocity_1e5_m_per_s": 3.74, "resistivity_times_mean_free_path_1e-16_ohm_m2": 13.5, "lowest_plasma_frequency_eV": 2.76, "highest_plasma_frequency_eV": 4.37, "resistivity_times_mean_free_path_along_best_axis_1e-16_ohm_m2": 10.8, "resistivity_times_mean_free_path_along_worst_axis_1e-16_ohm_m2": 27.3}, "ground_state": {"method": "r²SCAN", "program": "dft", "energy_above_hull_meV_per_atom": 3, "magnetic_order": "none"}, "notes_on_the_results": {"notes": ["The plasma frequency is 4.37 eV in the ab plane and 2.76 along c, with a root mean square of 3.91. On their own k-mesh, these sums have 0.81 states per eV and atom at the Fermi level.", "The resistivity times λ is 10.8 × 10⁻¹⁶ Ω m² in the ab plane and 27.3 along c, with a harmonic mean of 13.5."]}, "run_times": {"this_property": ["r²SCAN single point with band energies (10 atoms, 256 k-points, bands at 50 k-points): 29 s on 4 vCPUs (AMD EPYC).", "r²SCAN single point with band energies, 6 runs (10 atoms, 256 k-points): from 13 s (bands at 115 k-points) to 33 s (bands at 693 k-points) on 16 vCPUs (AMD EPYC), summing to 2.5 min.", "BoltzTraP2, band interpolation and Boltzmann transport, 4 runs (10 atoms, 10 bands): from 5 s (50 irreducible k-points) to 10 s (693 irreducible k-points) on 4 vCPUs (AMD EPYC), summing to 28 s.", "Together these used 44 vCPU-minutes."]}}